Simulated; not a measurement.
{"formula": "Rb2NaAuF6", "space_group": "I4/m", "property": "relaxed structure and formation energy", "method": {"name": "r²SCAN", "program": "our DFT code", "known_error": "On oxides and halides in our tests, it missed measured formation enthalpies by 0.07 eV per atom and volumes by 1% on average. Its competing phases and elements may have used any of our builds. Put on one zero, their energies agreed within 0.13 meV per atom in nine of ten, but about one magnetic run in fifty ended in another state."}, "notes": ["A learned potential took the relaxation's first steps, and DFT finished it. No distortion of lower symmetry was looked for, except any that an order of spins or orbitals brings, so the crystal may be unstable against one.", "The values with spin–orbit coupling rest on a further run, with no atom moved. All the others leave it out. In our tests on six compounds, our DFT code and VASP differed by 0.01 eV per atom on average in the coupling's effect on the formation energy.", "The hull is built from a list of measured and predicted phases of these elements, in the same method. Most of those were relaxed by a learned potential and then loosely by DFT, which in a few left the potential's cell as it was.", "In our tests the cohesive energies of 22 transition metals missed by 0.4 eV per atom on average, and a compound carries its elements' errors in proportion.", "A label such as F1 counts that element's sites, in the structure's order.", "The formation energy is relative to bcc Rb, bcc Na, fcc Au and F₂ molecules.", "In our tests on compounds of Rh, Ir, Pd, Pt or Au with oxygen or a halogen, the gap in r²SCAN was typically 30 to 50% narrower than HSE06's, which may itself be too wide."], "values": {"formation_energy_eV_per_atom": -2.321, "energy_above_hull_meV_per_atom": 16, "cohesive_energy_eV_per_atom": 3.45, "band_gap_eV": 1.87, "gap_is_direct": false, "least_direct_gap_eV": 1.9, "density_g_per_cm3": 5.0, "volume_Å3_per_atom": 16.78, "magnetic_order": "none", "formation_energy_with_spin_orbit_eV_per_atom": -2.333, "band_gap_with_spin_orbit_eV": 1.9, "least_direct_gap_with_spin_orbit_eV": 1.92, "dimensions_of_bonding": 3, "is_polar": false, "nearest_neighbours_Å": {"Au–F": 1.94, "Na–F": 2.22, "Rb–F": 2.92}, "neighbours": {"Rb": "8 F (4 at 2.92 and 4 at 2.96 Å) [4 more F at 3.54 Å]", "Na": "6 F (2 at 2.22 and 4 at 2.27 Å) [NaF₆ octahedron]", "Au": "6 F (4 at 1.94 and 2 at 2.75 Å) [AuF₄ square]", "F1": "1 Na at 2.22 Å, 1 Au at 2.75 Å and 4 Rb at 2.92 Å", "F2": "1 Au at 1.94 Å, 1 Na at 2.27 Å and 2 Rb at 2.96 Å"}, "shortest_distances_of_other_pairs_Å": {"Rb–Na": 3.82, "Rb–Au": 3.82}, "lowest_mixture_of_other_formulas": [{"formula": "RbAuF4", "space_group": "I4/mcm", "share_of_atoms": 0.6, "formation_energy_eV_per_atom": -1.954, "structure_is_from": "the Materials Project"}, {"formula": "NaF", "space_group": "Fm-3m", "share_of_atoms": 0.2, "formation_energy_eV_per_atom": -2.951, "structure_is_from": "the Materials Project"}, {"formula": "RbF", "space_group": "Fm-3m", "share_of_atoms": 0.2, "formation_energy_eV_per_atom": -2.87, "structure_is_from": "the Materials Project"}], "energy_above_that_mixture_meV_per_atom": 16}, "structure": {"cell": {"a": 5.81, "c": 9.942}, "sites": [["Rb", "4d", 0, 0.5, 0.25], ["Na", "2a", 0, 0, 0], ["Au", "2b", 0, 0, 0.5], ["F", "4e", 0, 0, 0.2237], ["F", "8h", 0.2146, 0.3275, 0]], "relaxed_in": "r²SCAN", "before_relaxation": {"source": "a calculated one from the Open Quantum Materials Database", "space_group": "I4/m", "cell": {"a": 5.775, "c": 9.41}, "sites": [["Rb", "4d", 0, 0.5, 0.25], ["Na", "2a", 0, 0, 0], ["Au", "2b", 0, 0, 0.5], ["F", "4e", 0, 0, 0.2285], ["F", "8h", 0.215, 0.3134, 0]]}}, "notes_on_the_results": {"notes": ["Through its 6 F, Na shares corners with 6 Au. Through its 6 F, Au shares corners with 6 Na. That count leaves out Rb.", "Another structure of this formula, one from the Materials Project in space group Fm-3m, lies 20 meV per atom above the crystal.", "No moments survive from a start with parallel spins.", "The band gap is indirect, from a point near k = (0.03, 0.03, 0.28) to the zone-boundary point k = (0.5, 0.5, 0.5). The least direct gap lies at the zone-boundary point k = (0.5, 0.5, 0.5). Here k is in the reciprocal axes of the conventional cell."]}, "run_times": {"relaxation_and_ground_state": ["The learned potential PET-MAD, first guess at the structure, which DFT may not use (10 atoms): 6 s on 4 vCPUs (AMD EPYC).", "Our DFT code, r²SCAN single point, 3 runs (10 atoms): from 6 s (32 k-points) to 13 s (245 k-points) on 4 vCPUs (Intel Xeon), summing to 30 s.", "Our DFT code, r²SCAN relaxation (10 atoms, 4×4×4 k-mesh, 5 steps): 12 s on 4 vCPUs (Intel Xeon).", "Our DFT code, r²SCAN single point with band energies, 2 runs (10 atoms, 4×4×4 k-mesh): 11 s (bands at 33 k-points) and 13 s (bands at 64 k-points) on 4 vCPUs (Intel Xeon).", "Our DFT code, r²SCAN+SOC single point with band energies (10 atoms, 32 k-points, bands at 11 k-points): 16 s on 4 vCPUs (Intel Xeon).", "Together these used 5.9 vCPU-minutes."]}}